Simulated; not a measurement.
{"material": "amorphous Sb₁₉S₄₃Se₃₈", "nominal_atomic_percent": {"S": 43.0, "Sb": 19.0, "Se": 38.0}, "how_its_cells_were_made": "A learned potential (a NEP) cooled 6 melts of about 100 atoms (starting temperature 1200 K) at 0.7 K/ps, under 0.3 GPa, and another, PET-MAD, annealed them. VASP, in r²SCAN+rVV10 without spin, then relaxed each glass's atoms and volume at 0 K. The melts were cooled under a load, which was chosen to bring six trial glasses near their measured densities. So fast a quench leaves more disorder than a real glass has, and the composition may really crystallise or unmix.", "cell": "Number 1 of 6. One cell's values scatter about the glass's.", "atoms_in_the_cell": {"S": 42, "Sb": 18, "Se": 37}, "structure": {"method": "A learned potential's quench, last relaxed in r²SCAN+rVV10 by our DFT code.", "cubic_cell_side_angstrom": 14.181, "positions_angstrom": {"S": [[4.88, 6.28, 4.12], [1.97, 0.42, 12.12], [8.84, 8.06, 2.1], [10.02, 3.63, 4.72], [8.72, 8.82, 12.89], [0.28, 7.38, 8.89], [5.23, 0.2, 13.31], [5.34, 5.03, 9.72], [12.58, 12.92, 11.13], [3.28, 2.44, 9.25], [6.5, 3.57, 5.86], [4.39, 11.05, 4.27], [3.72, 10.98, 8.87], [0.24, 0.67, 4.14], [13.94, 7.99, 10.79], [14.11, 4.15, 4.57], [11.92, 5.08, 14.18], [12.56, 0.59, 1.21], [8.98, 12.9, 9.42], [9.64, 5.65, 9.92], [2.86, 9.44, 11.89], [1.68, 7.2, 2.93], [12.0, 1.35, 6.61], [11.25, 11.65, 0.13], [0.33, 3.71, 8.19], [13.11, 9.94, 4.87], [7.71, 2.81, 13.8], [1.99, 12.77, 2.12], [1.01, 8.96, 7.79], [10.26, 11.17, 1.86], [7.58, 12.79, 4.18], [6.14, 11.19, 11.77], [8.53, 4.06, 10.39], [10.89, 1.8, 11.3], [11.56, 2.96, 9.75], [14.08, 8.35, 14.0], [8.58, 0.93, 6.57], [12.28, 0.17, 8.25], [10.25, 6.11, 14.1], [8.75, 3.41, 1.27], [6.46, 6.32, 0.76], [5.0, 8.71, 6.63]], "Sb": [[5.24, 8.93, 12.45], [1.58, 7.42, 12.46], [3.42, 8.53, 8.51], [5.32, 2.88, 10.9], [4.46, 12.79, 2.56], [3.17, 1.52, 13.92], [6.15, 10.71, 9.24], [7.17, 1.13, 4.52], [7.17, 4.84, 2.68], [5.85, 12.3, 5.82], [0.86, 1.87, 9.94], [13.72, 6.64, 1.55], [13.99, 12.66, 7.55], [4.06, 12.9, 11.75], [5.64, 6.17, 6.56], [8.68, 3.34, 6.85], [0.11, 2.23, 6.19], [2.88, 4.91, 9.31]], "Se": [[3.85, 3.75, 12.79], [1.63, 0.33, 7.29], [10.59, 7.91, 12.8], [6.12, 8.2, 10.11], [7.65, 0.11, 10.39], [12.64, 0.75, 12.14], [0.24, 3.15, 13.67], [3.77, 4.44, 3.73], [10.75, 9.14, 2.61], [1.23, 4.75, 0.88], [11.12, 8.58, 8.56], [1.42, 10.67, 2.47], [10.45, 11.82, 6.76], [0.42, 4.06, 11.49], [7.26, 9.37, 2.85], [1.06, 10.49, 4.81], [10.27, 5.82, 4.86], [5.28, 3.1, 2.4], [11.79, 5.0, 10.52], [0.3, 12.37, 10.16], [3.17, 8.07, 1.61], [5.46, 13.77, 9.56], [4.73, 10.88, 0.71], [7.05, 10.85, 1.0], [11.9, 11.84, 4.9], [11.8, 6.0, 6.62], [11.3, 10.28, 10.4], [12.35, 0.71, 3.41], [8.8, 10.32, 6.1], [4.77, 0.46, 5.32], [13.11, 12.66, 0.78], [7.45, 4.49, 12.36], [4.28, 6.2, 0.49], [13.95, 6.04, 5.62], [9.2, 11.04, 10.87], [3.13, 5.6, 6.85], [8.96, 8.66, 7.91]]}}, "density": {"method": "The volume that VASP's r²SCAN+rVV10 gave after the learned potential's quench.", "known_error": "It was about 4% under the measured density in 32 chalcogenide glasses and films.", "g_per_cm3": 3.76}, "thermal_conductivity": {"method": "Calculated by the harmonic theory of Allen and Feldman, in r²SCAN+rVV10 without spin, by our plane-wave PAW DFT code. That relaxed the cell's atoms again at its volume, to 0.003 eV/Å, and found its force constants by perturbation theory, at 300 eV and Γ. They were interpolated to 4×4×4 wavevectors. The long-ranged forces of the Born charges are left out in this cell, where the filled and empty levels at that k-point, which may be a defect's, lie within 0.5 eV, and the levels there are smeared by 0.05 eV. A mode's diffusivity sums its couplings to the others by the heat flux, and we gave that sum's delta function a Gaussian's standard deviation of 0.44 meV, which is four spacings of the lower half of the modes. The modes have Bose–Einstein statistics, and the structure is frozen at every temperature. Anharmonicity, the long free paths of sound waves, any electrons' heat and a film's interfaces are left out.", "known_error": "It usually reads low, and it failed its check on changes. For about 35 chalcogenide glasses and films at room temperature, it gave a median of about 0.75 of the measured value, and 0.6 to 1.15 for eight in ten. Most bulk selenides read about 0.7, as did Ge₂Sb₂Te₅, the best-measured film, while one laboratory's films and two Te-rich glasses mostly read high. It followed the changes among bulk Ge–Ga–Se glasses, but among like tellurides it did worse than assuming none. Other temperatures are unchecked, and many such glasses soften or crystallise below 600 K.", "cautions": ["Some of these results are doubtful; see the notes after them."], "at_300_k_w_per_m_k": 0.135, "along_x_y_and_z_at_300_k_w_per_m_k": [0.129, 0.153, 0.123], "by_temperature_w_per_m_k": {"100 K": 0.121, "150 K": 0.128, "200 K": 0.132, "250 K": 0.134, "300 K": 0.135, "400 K": 0.136, "500 K": 0.136, "600 K": 0.137}, "notes_on_the_results": {"cautions": ["In this cell, some interpolated modes away from Γ are imaginary, and are left out."]}}, "run_times": ["r²SCAN+rVV10 relaxation, perturbation theory and Allen–Feldman sums in our DFT code (97 atoms): 750 s on 16 vCPUs (AMD EPYC)."]}